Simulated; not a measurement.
{"formula": "SrGa2O4", "space_group": "P2_1/c", "property": "vacancy", "of": {"defect": "O vacancy", "site": ["O", "4e", 0.4524, 0.135, 0.472], "charge": 0}, "method": {"name": "r²SCAN supercell, relaxed in a fixed cell", "program": "dft", "known_error": "In 25 pure metals the vacancy's energy was 0.3 eV from the measured one on average and up to 1.1 eV off, and O's in twelve oxides 0.8 eV and up to 1.9; no alloy or metallic compound was checked, and of magnetic compounds only two oxides, whose O vacancies were 0.3 and 0.9 eV too high."}, "notes": ["It is in a supercell of 112 atoms that repeats every 12.0 Å.", "In the compound the chemical potential of O is at most its element's, and wherever it is lower, the vacancy costs less by as much.", "Only the neutral defect was calculated, though in a crystal with a gap a charged one may cost less.", "An element's sites are numbered in the order in which the structure lists them.", "The remaining notes are on the crystal's structure and ground state.", "The gap in r²SCAN is typically 20 to 30% too narrow, by our tests."], "values": {"formation_energy_with_its_atom_put_in_its_element_eV": 3.71, "the_same_with_no_atom_moved_eV": 4.81, "element_as": "O₂ molecules", "change_of_net_moment_muB": 0.0}, "structure": {"cell": {"a": 8.119, "b": 10.752, "c": 12.002, "beta": 131.05}, "sites": [["Sr", "4e", 0.2035, 0.1532, 0.1994], ["Sr", "4e", 0.2208, 0.6089, 0.2256], ["Ga", "4e", 0.1683, 0.1144, 0.905], ["Ga", "4e", 0.2585, 0.6142, 0.9296], ["Ga", "4e", 0.3486, 0.1371, 0.5677], ["Ga", "4e", 0.4025, 0.6348, 0.593], ["O", "4e", 0.0829, 0.5353, 0.7498], ["O", "4e", 0.1056, 0.2413, 0.4542], ["O", "4e", 0.1852, 0.7164, 0.4163], ["O", "4e", 0.2449, 0.5197, 0.0524], ["O", "4e", 0.3165, 0.0266, 0.0794], ["O", "4e", 0.3144, 0.1165, 0.8355], ["O", "4e", 0.4524, 0.135, 0.472], ["O", "4e", 0.4637, 0.7176, 0.7516]], "relaxed_in": "r²SCAN", "starting_structure": "a calculated one from the Materials Project"}, "ground_state": {"method": "r²SCAN", "program": "dft", "energy_above_hull_meV_per_atom": 0, "magnetic_order": "none"}, "notes_on_the_results": {"notes": ["Of the sites that DFT relaxed, the cheapest is O7.", "Relaxing moves the nearest atoms: 2 Ga by 0.22 to 0.34 Å inwards. The distances that shorten by 0.4 Å or more, to under 3.6 Å, are 1 Ga–Ga from 3.18 to 2.48 Å and 1 O–Sr from 3.67 to 3.05 Å.", "The crystal's gap in r²SCAN is 3.42 eV, and the vacancy leaves 2.0 electrons in it, about 0.9 eV above the valence band.", "A learned potential (PET-OMat) gave DFT its first guesses, and found no other low minimum by pushing the atoms around this vacancy. From the undistorted crystal, DFT reached the same energy. Also relaxed: O1, 0.43 eV higher (its largest move is O's 0.73 Å, its shortest new contact is Ga–Ga at 2.52 Å and its highest filled level lies about 0.8 eV above the valence band); O5, 0.53 eV higher (its largest move is Ga's 0.34 Å, its shortest new contact is Ga–Ga at 2.58 Å and its highest filled level lies about 0.7 eV above the valence band); O6, 0.55 eV higher (its largest move is Ga's 0.48 Å, its shortest new contact is Ga–Ga at 2.66 Å and its highest filled level lies about 0.9 eV above the valence band); O8, 0.62 eV higher; O2, 0.71 eV higher; O4, 0.77 eV higher. A further site was relaxed only with that potential, which puts O3 higher, though it can misrank them."]}, "run_times": {"this_property": ["The learned potential PET-OMat, relaxations of a supercell with a vacancy (111 atoms, 8 defect positions): 4.7 min on 16 vCPUs (AMD EPYC).", "r²SCAN relaxation in a fixed cell, 15 runs (4 k-points): from 33 s (111 atoms, 5 steps) to 60 s (111 atoms, 7 steps) on 16 vCPUs (AMD EPYC), summing to 11 min.", "r²SCAN single point, 37 runs: from 15 s (56 atoms, 24 k-points) to 74 s (111 atoms, 12 k-points) on 16 vCPUs (AMD EPYC), summing to 26 min.", "r²SCAN single point (56 atoms, 8 k-points): 25 s on 4 vCPUs (AMD EPYC).", "Together these used 11 vCPU-hours.", "Its runs, timed or not, include those on the perfect crystal, but not any shared ones behind its element's energy."]}}